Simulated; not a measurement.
{"formula": "CdIn2O4", "space_group": "Fd-3m", "property": "relaxed structure and ground state", "method": {"name": "PBE0", "program": "dft", "in_general": "The crystal is relaxed with density functional theory in a plane-wave PAW code, using PBE0, a hybrid functional with a quarter of exact exchange, with spin. DFT starts from a learned potential's guess (PET-MAD or PET-OMat) where that lies near the starting structure, and from the starting structure too where the guess goes far. A few collinear magnetic orders are tried wherever a moment survives, and the relaxation keeps the starting symmetry unless such an order lowers it. All this is at 0 K, for perfectly ordered crystals, without zero-point energy, spin–orbit coupling, a Hubbard U or long-range dispersion forces. Here r²SCAN relaxes each crystal first and searches its magnetic orders. PBE0 then relaxes it again on a coarser k-mesh, and its energy is corrected to the usual mesh by the change that r²SCAN shows between the two. In HSE06, where we tested it, that leaves an error of about 2 meV per atom in an insulator, and up to 20 in a metal. Where both functionals give a crystal no moments and a gap of over 0.15 eV, and r²SCAN shows that the coarser mesh displaces its structure, that is corrected in the same way.", "caveats": ["PBE0 is meant for wide gaps. In our tests, those that it put under 5 eV were 0.5 eV too wide on average, though ZnO's and AgCl's were a little too narrow.", "It is calculated as a normal spinel, with all the Cd on the tetrahedral sites. Real samples can be partly inverted."]}, "structure": {"origin_choice": 2, "cell": {"a": 9.19}, "sites": [["Cd", "8a", 0.125, 0.125, 0.125], ["In", "16d", 0.5, 0.5, 0.5], ["O", "32e", 0.2633, 0.2633, 0.2633]], "relaxed_in": "PBE0", "starting_structure": "a measured one from the Crystallography Open Database", "before_relaxation": {"space_group": "Fd-3m", "origin_choice": 2, "cell": {"a": 9.166}, "sites": [["Cd", "8a", 0.125, 0.125, 0.125], ["In", "16d", 0.5, 0.5, 0.5], ["O", "32e", 0.26, 0.26, 0.26]]}}, "values": {"volume_Å3_per_atom": 13.86, "density_g_per_cm3": 6.95, "formation_energy_eV_per_atom": -1.52, "band_gap_eV": 3.23, "least_direct_gap_eV": 3.31, "magnetic_order": "none"}, "measured": ["Measured at an unlisted temperature: a = 9.166 Å (Zeitschrift für Kristallographie 140, 410, 1974; COD 8104161). The relaxed volume is 0.8% larger. In the measured cell, the relaxed fractional coordinates put every atom within 0.06 Å of its measured place."], "notes_on_the_results": {"notes": ["Relaxed CdIn₂O₄: space group Fd-3m, 14 atoms in the primitive cell, 13.86 Å³ per atom, 6.95 g/cm³", "Neighbours: Cd has 4 O at 2.20 Å [CdO₄ tetrahedron]. In has 6 O at 2.18 Å [InO₆ octahedron, angles 83 to 97°]. O has 3 In at 2.18 Å and 1 Cd at 2.20 Å. The shortest In–In distance is 3.25 Å, Cd–In 3.81 Å and Cd–Cd 3.98 Å.", "Formation energy: −1.520 eV per atom, from hcp Cd (space group P6_3/mmc), tetragonal In (space group I4/mmm) and O₂ molecules.", "Magnetism: no moments.", "r²SCAN had relaxed the crystal to 13.91 Å³ per atom.", "Band gap (PBE0): 3.23 eV, indirect, from L to Γ. The least direct gap is 3.31 eV, at Γ. On this structure r²SCAN's gap is 1.58 eV, and its least direct gap is 1.65 eV. PBE0 is meant for wide gaps. In our tests, those that it put under 5 eV were 0.5 eV too wide on average, though ZnO's and AgCl's were a little too narrow."]}, "run_times": {"this_calculation": ["r²SCAN single point, 4 runs (14 atoms): from 3 s (3×3×3 k-mesh) to 9 s (6×6×6 k-mesh) on 4 vCPUs, summing to 23 s.", "r²SCAN relaxation (14 atoms, 4×4×4 k-mesh, 5 steps): 9 s on 4 vCPUs (Intel Xeon Platinum 8488C).", "PBE0 relaxation (14 atoms, 3×3×3 k-mesh, 4 steps): 28 s on 16 vCPUs (AMD EPYC).", "r²SCAN single point with band energies, 2 runs (14 atoms, 4×4×4 k-mesh): 10 s (bands at 16 k-points) and 13 s (bands at 32 k-points) on 4 vCPUs (Intel Xeon).", "PBE0 single point (14 atoms, 4×4×4 k-mesh): 27 s on 16 vCPUs (Intel Xeon).", "Together these used 18 vCPU-minutes."]}}